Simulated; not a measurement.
{"material": "amorphous La₆₄Ti₃₆ oxide", "nominal_atomic_percent": {"La": 23.88, "O": 62.69, "Ti": 13.43}, "how_its_cells_were_made": "The learned potential PET-MAD-S 1.6 cooled 6 melts of about 100 atoms (starting temperature 3500 to 4200 K) at 76 to 250 K/ps, with its pressure corrected to DFT's, to 45% of their starting temperature, and then to 300 K in a few ps. VASP, in r²SCAN+rVV10 without spin, then relaxed each glass's atoms and volume at 0 K. Springs kept the hot anions from pairing. So fast a quench leaves more disorder than a real glass has, and the composition may really crystallise or unmix.", "cell": "Number 6 of 6. One cell's values scatter about the glass's.", "atoms_in_the_cell": {"La": 24, "O": 64, "Ti": 14}, "structure": {"method": "A learned potential's quench, last relaxed in r²SCAN+rVV10 by our DFT code.", "cubic_cell_side_angstrom": 11.382, "positions_angstrom": {"La": [[2.32, 4.67, 4.53], [9.56, 6.17, 9.72], [1.82, 4.02, 8.36], [11.1, 10.47, 4.91], [9.76, 1.67, 10.53], [9.82, 7.32, 3.07], [2.8, 1.11, 5.91], [11.19, 4.44, 1.26], [10.28, 3.07, 5.36], [5.31, 2.47, 9.27], [11.02, 9.27, 0.32], [8.04, 10.85, 2.63], [11.2, 6.76, 6.42], [4.91, 9.9, 8.1], [5.51, 6.32, 9.4], [9.25, 9.77, 8.55], [7.39, 0.82, 6.49], [3.54, 4.3, 0.53], [5.36, 7.05, 3.27], [2.08, 0.84, 10.58], [5.63, 2.86, 4.0], [7.51, 7.66, 6.27], [3.91, 8.84, 0.26], [7.43, 3.92, 0.74]], "O": [[4.88, 11.24, 6.09], [3.31, 6.06, 2.5], [9.57, 5.46, 5.06], [0.02, 2.82, 3.39], [5.56, 2.41, 1.69], [7.9, 3.3, 4.76], [6.46, 4.69, 2.86], [3.07, 1.76, 1.2], [2.03, 0.25, 8.06], [0.73, 9.0, 2.9], [0.51, 6.15, 2.95], [3.31, 6.82, 10.35], [0.39, 1.31, 6.2], [6.31, 9.35, 10.46], [9.54, 0.87, 7.91], [4.16, 4.81, 8.27], [5.79, 7.66, 1.06], [5.79, 2.72, 6.79], [2.24, 10.17, 4.93], [5.99, 8.04, 7.97], [10.0, 8.44, 5.0], [7.5, 6.38, 10.91], [8.52, 8.65, 1.56], [6.5, 0.55, 4.21], [8.59, 10.98, 10.71], [1.92, 3.9, 2.18], [2.54, 8.72, 7.34], [4.67, 0.55, 10.86], [3.06, 3.3, 6.46], [9.09, 5.02, 2.39], [0.04, 10.96, 9.82], [9.5, 3.99, 10.86], [4.7, 5.04, 5.02], [2.14, 10.45, 0.99], [1.53, 4.85, 10.92], [5.59, 4.28, 10.73], [0.57, 4.57, 6.2], [6.36, 11.17, 1.13], [7.81, 10.01, 6.69], [1.76, 7.7, 0.79], [9.65, 0.8, 4.22], [0.74, 8.42, 9.67], [1.19, 0.46, 3.29], [9.35, 7.42, 7.7], [6.53, 5.45, 7.28], [3.14, 2.41, 3.9], [2.01, 7.13, 4.96], [0.57, 6.04, 8.77], [3.17, 2.8, 9.95], [6.45, 9.37, 3.66], [11.01, 6.65, 0.07], [6.42, 0.25, 8.73], [0.3, 1.84, 0.94], [3.35, 8.69, 2.84], [10.33, 10.88, 1.98], [7.25, 1.88, 10.63], [9.03, 1.92, 1.65], [0.33, 2.19, 9.04], [4.15, 11.21, 2.93], [4.71, 8.63, 5.36], [9.09, 8.38, 10.4], [3.02, 9.93, 9.69], [7.55, 6.76, 4.08], [11.37, 10.1, 7.33]], "Ti": [[10.52, 1.29, 2.43], [8.09, 4.96, 3.92], [4.8, 0.84, 1.32], [0.08, 0.74, 7.91], [7.43, 8.16, 0.11], [1.89, 2.12, 2.56], [1.51, 9.68, 8.62], [5.11, 4.46, 6.74], [2.17, 10.22, 2.77], [1.91, 7.3, 2.57], [2.92, 8.59, 5.55], [5.25, 10.49, 4.33], [1.37, 6.64, 10.44], [6.84, 0.0, 10.62]]}}, "density": {"method": "The volume that VASP's r²SCAN+rVV10 gave after the learned potential's quench.", "known_error": "It was 4% from the measured density (root mean square) in 45 oxide glasses and dense films.", "g_per_cm3": 5.66}, "thermal_conductivity": {"method": "Calculated by the harmonic theory of Allen and Feldman, in r²SCAN+rVV10 without spin, by our plane-wave PAW DFT code. That relaxed the cell's atoms again at its volume, to 0.003 eV/Å, and found its force constants by perturbation theory, at 500 eV and Γ. They were interpolated to 4×4×4 wavevectors, with the long-ranged forces of the Born charges. A mode's diffusivity sums its couplings to the others by the heat flux, and we gave that sum's delta function a Gaussian's standard deviation of 0.94 meV, which is four spacings of the lower half of the modes. The modes have Bose–Einstein statistics, and the structure is frozen at every temperature. Anharmonicity, the long free paths of sound waves, any electrons' heat and a film's interfaces are left out.", "known_error": "It usually reads low, and it failed its check on films. For about 55 bulk oxide glasses at room temperature, it gave a median 0.8 of the measured value, and 0.65 to 1.1 for eight in ten. About a quarter of those were measured as diffusivities, which we multiplied by our own heat capacities. For 19 oxide and nitride films the median was 0.8 too, but that range was 0.5 to 1.6, and it predicted the changes between one laboratory's films no better than assuming none. In–Zn and In–Ga–Zn oxides read 0.45 to 0.75, and no oxide of Hf or Zr could be checked. Other temperatures are nearly unchecked, and the cold values can be much lower still, as Si₃N₄'s was at 100 K.", "at_300_k_w_per_m_k": 0.792, "along_x_y_and_z_at_300_k_w_per_m_k": [0.775, 0.812, 0.791], "by_temperature_w_per_m_k": {"100 K": 0.399, "150 K": 0.548, "200 K": 0.658, "250 K": 0.737, "300 K": 0.792, "400 K": 0.861, "500 K": 0.898, "600 K": 0.921}}, "dielectric_response": {"method": "Perturbation theory in r²SCAN+rVV10 by our DFT code, on a shifted 2×2×2 mesh, with the ions' part from the harmonic modes at Γ. One soft mode can dominate that part in a cell.", "known_error": "These weren't themselves checked against measurements. In 356 oxide cells both constants were a median 2% above those of a method in VASP, whose static constant erred by about 25% against measured oxides. That one was 1.6 to 1.8 times too high for five of nine films with much La or Zr, and only 0.4 to 0.6 of the four highest measured constants, those of Nb₂O₅, SrTa₂O₆, LaLuO₃ and a bismuth borate.", "electronic_dielectric_constant": 4.56, "static_dielectric_constant": 28.5, "mean_born_charges_e": {"La": 4.23, "O": -2.58, "Ti": 4.56}}, "notes_on_the_results": {"remarks": ["1 of the 6 melts showed Bragg peaks at first, and ended amorphous only when cooled again, faster."]}, "run_times": ["r²SCAN+rVV10 relaxation, perturbation theory with a field and Allen–Feldman sums in our DFT code (102 atoms): 733 s on 16 vCPUs (AMD EPYC)."]}